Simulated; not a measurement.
{"formula": "ErPtAl", "space_group": "Pnma", "property": "plasma frequency and Fermi velocity", "method": {"name": "r²SCAN", "program": "Our DFT code and BoltzTraP2 26.3.1", "known_error": "In our tests on 28 metals, its plasma frequencies missed the measured ones by 13% in the median and were mostly too high, most of all in the magnets Fe and FeSn, at 1.7 and 2.6 times the measured."}, "notes": ["BoltzTraP2 interpolated the bands from 1078 irreducible k-points. The sums over the Fermi surface are at 300 K, without spin–orbit coupling. The plasma frequency is Drude's, unscreened. All electrons are taken to have one mean free path λ, which isn't calculated. Correlations that make electrons heavier are left out.", "The remaining notes are on the crystal's structure and ground state.", "Er is calculated as trivalent, with its 4f electrons held in the core, so their moment and levels are left out. Its PAW file is pslibrary's, regenerated with an added f projector that was set by agreement with VASP.", "The ground state's values with spin–orbit coupling are our DFT code's without it, plus the changes that VASP finds in r²SCAN, since our DFT code can't add it with our PAW files that hold 4f electrons in the core."], "caution": "The crystal's structure or ground state is in some doubt; see the notes after the results.", "values": {"plasma_frequency_eV": 3.71, "rms_fermi_velocity_1e5_m_per_s": 4.96, "resistivity_times_mean_free_path_1e-16_ohm_m2": 19.5, "lowest_plasma_frequency_eV": 2.95, "highest_plasma_frequency_eV": 4.04, "resistivity_times_mean_free_path_along_best_axis_1e-16_ohm_m2": 16.6, "resistivity_times_mean_free_path_along_worst_axis_1e-16_ohm_m2": 26.3}, "structure": {"cell": {"a": 6.803, "b": 4.381, "c": 7.688}, "sites": [["Er", "4c", 0.0292, 0.25, 0.1808], ["Pt", "4c", 0.27, 0.25, 0.8821], ["Al", "4c", 0.1435, 0.25, 0.5629]], "relaxed_in": "r²SCAN", "starting_structure": "a calculated one from the Materials Project"}, "ground_state": {"method": "r²SCAN", "program": "our DFT code", "energy_above_hull_meV_per_atom": 0, "magnetic_order_without_4f_moments": "none"}, "notes_on_the_results": {"notes": ["The plasma frequency is 4.04 eV along b, 4.03 along a and 2.95 along c, with a root mean square of 3.71. On their own k-mesh, these sums have 0.41 states per eV and atom at the Fermi level.", "The resistivity times λ is 16.6 × 10⁻¹⁶ Ω m² along b, 18.2 along a and 26.3 along c, with a harmonic mean of 19.5.", "The remaining notes are on the crystal's structure and ground state.", "Learned potentials relaxed some other structures of this formula and put them higher, and DFT didn't calculate them, so one may still be lower."]}, "run_times": {"this_property": ["Our DFT code, r²SCAN single point with band energies, 7 runs (12 atoms, 210 k-points): from 11 s (bands at 164 k-points) to 27 s (bands at 1,078 k-points) on 16 vCPUs (AMD EPYC), summing to 1.8 min.", "BoltzTraP2, band interpolation and Boltzmann transport, 4 runs (12 atoms, 8 bands): from 5 s (69 irreducible k-points) to 14 s (1,078 irreducible k-points) on 4 vCPUs (AMD EPYC), summing to 33 s.", "Together these used 31 vCPU-minutes."]}}